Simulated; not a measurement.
{"material": "amorphous SiO₂/largely crystalline HfO₂ with an oxide layer of 75% Ta and 25% Sn", "family": "dipole layers between amorphous silica and largely crystalline hafnia", "design": {"dopant": "Ta", "codopant": "Sn", "share": 25}, "added_cations_1e14_per_cm2": {"Sn": 1.81, "Ta": 5.44}, "method": "Learned potentials made this structure. NEP89 quenched the two films, and PET-MAD relaxed them, and then, with every mass set to 25 u, melted the middle of the stack at 5000 K, held it at 3200 K for 4.5 ps, cooled it to 1400 K in 9 ps and then to 100 K, and relaxed it. r²SCAN at 500 eV (PAW, Γ point, dipole correction) then relaxed it for up to 12 steps, towards 0.12 eV/Å. Atoms tagged 0 stayed where the potentials put them, and those tagged 2 moved as one body. The undoped stacks' and crystalline oxides' values were calculated beforehand in the DFT code, with the same PAW files. A threshold shift is the vacuum step of a blank, which is the same stack with a layer of HfO₂, less this stack's.", "check_against_measurements": "This method missed its check: for six elements, differences between mean shifts were 0.32 V off, where 0.25 was allowed and predicting no change gives 0.44. That supports a large change's direction, and not its size. The other quantities are unchecked. No measured shift was compared for Sn.", "limits": "There is no silicon channel, gate metal or fixed charge, and the layer was put at the interface by hand. The potentials have no explicit long-range electrostatics. PET-MAD's energies favour large dipoles more than r²SCAN's do, so it probably exaggerates differences between layers. The slab's free faces can set its gap. The melt's height is fixed by an assumed volume for each oxide, which the added thickness mostly repeats.", "note": "This is one small glass. Its step scatters from glass to glass by 0.6 to 1.2 V, depending on the layer, so only the mean of many is a prediction. A state's shares are as the DFT code divides it among the atoms, and another division would give other shares.", "zero_of_the_shifts": "The blank only adds HfO₂ to HfO₂, which should shift nothing, yet its vacuum step lies 0.26 ± 0.05 V from that of the stack with no layer, for an unknown cause. So the zero of these shifts is unsure by about that much, and those from the blank were mostly more negative than the measured ones. This layer's mean shift is negative from the blank and positive from the stack with no layer, so the calculation doesn't show which way it moves a threshold.", "threshold_shift_of_all_cells_V": {"mean": -0.155, "standard_error": 0.073, "cells": 118, "mean_from_the_stack_with_no_layer": 0.145}, "r2SCAN": {"vacuum_step_hafnia_less_silica_eV": -0.609, "slab_gap_eV": 2.447, "highest_filled_state_shares": {"O": 0.94, "Si": 0.0, "Hf": 0.06, "Sn": 0.0, "Ta": 0.0}, "lowest_empty_state_shares": {"O": 0.49, "Si": 0.01, "Hf": 0.01, "Sn": 0.34, "Ta": 0.15}, "threshold_shift_V": -0.481, "largest_force_left_eV_per_angstrom": 0.692, "dopants": {"Sn": {"effective_coordination_number": 4.84, "oxygen_bond_angstrom": 2.019, "share_of_its_oxygens_on_Si": 0.1, "share_of_its_oxygens_on_Hf": 0.7}, "Ta": {"effective_coordination_number": 4.86, "oxygen_bond_angstrom": 1.92, "share_of_its_oxygens_on_Si": 0.11, "share_of_its_oxygens_on_Hf": 0.7}}, "Si_O_Si_bridges": 46, "oxygens_on_one_Si": 4, "O_O_bonds": 0}, "structure_from_the_learned_potentials": {"cell_angstrom": [10.5, 10.5, 30.0], "elements": "O O O Si O O Si Si O O O O O O Si O O Si Si O O O Si O O Si Si Si Si O O O Si Si O O O O O O O O O Si O Si O O O O O O Si Si Si O Si O Si O Si O O Si O Si Si O O O O O O O Hf Hf O O O Hf O O O Hf O Hf Hf O O O O Hf O Hf O O Hf O Hf O Hf O O Hf O Hf O O O O O O Hf O O O O Hf Hf Hf O O O O O Hf O Hf O O O Hf Hf Hf O O Hf O Hf O O O O O Sn Ta Ta O O Ta O O O O O O O Ta O O O O O O Ta Sn O O Ta O O", "tags": "010101000100110001111001111100000010100001110011001100111000000011110011212111122111122221111111211112222122122221112211222111121211211221221121111111111111111111111111111", "positions_angstrom": [[1.491, 1.993, 8.937], [2.239, 3.747, 10.69], [9.067, 2.102, 5.431], [5.146, 8.975, 11.928], [9.126, 8.83, 7.589], [10.01, 2.212, 16.528], [10.117, 4.784, 8.313], [3.852, 3.66, 6.6], [1.049, 8.034, 7.655], [5.139, 8.358, 10.412], [8.272, 7.332, 5.588], [5.706, 0.946, 8.158], [7.336, 2.185, 9.817], [0.309, 10.111, 9.239], [5.2, 6.271, 7.214], [8.322, 10.027, 5.393], [3.523, 3.583, 8.16], [0.697, 1.007, 9.944], [1.713, 4.394, 12.083], [0.567, 7.57, 12.054], [8.88, 9.021, 11.886], [2.605, 4.09, 5.688], [10.39, 8.672, 8.591], [0.137, 4.718, 12.266], [8.728, 6.393, 11.634], [8.469, 2.264, 10.968], [7.793, 10.148, 11.526], [9.349, 4.937, 11.347], [1.323, 4.971, 6.062], [8.034, 4.657, 5.785], [4.728, 7.453, 6.209], [4.507, 6.543, 8.662], [7.152, 0.854, 8.909], [3.943, 8.838, 6.504], [2.682, 7.687, 10.424], [4.949, 4.838, 6.51], [9.993, 4.802, 9.878], [9.481, 3.463, 7.609], [6.614, 1.457, 5.712], [8.233, 0.871, 7.69], [0.058, 4.29, 5.323], [7.524, 10.132, 9.908], [3.669, 1.977, 12.672], [3.944, 7.897, 9.383], [1.112, 4.947, 7.69], [1.286, 8.006, 6.043], [9.93, 1.906, 10.382], [3.8, 1.739, 10.119], [4.82, 10.1, 6.078], [6.773, 6.34, 7.476], [8.321, 3.736, 11.602], [9.926, 7.722, 9.778], [9.26, 3.594, 5.992], [5.319, 1.043, 6.568], [2.804, 2.838, 9.417], [5.398, 7.861, 13.104], [3.284, 0.962, 11.462], [9.29, 6.03, 7.673], [9.034, 8.709, 5.964], [0.013, 8.662, 5.315], [8.076, 6.075, 6.592], [2.578, 8.879, 5.654], [1.52, 6.485, 5.565], [8.101, 0.973, 6.067], [6.404, 9.925, 12.245], [2.162, 7.336, 11.953], [9.641, 7.714, 11.353], [0.004, 5.435, 18.776], [3.565, 8.89, 8.084], [4.25, 2.17, 6.172], [3.917, 10.042, 11.852], [8.252, 1.103, 12.072], [6.9, 5.314, 23.979], [7.295, 4.169, 20.73], [4.188, 5.551, 24.079], [3.586, 9.487, 20.091], [9.785, 3.39, 19.845], [0.096, 10.273, 21.058], [8.896, 3.867, 14.645], [4.304, 1.648, 24.118], [8.212, 0.2, 24.121], [2.453, 3.776, 20.7], [8.735, 6.331, 16.329], [4.247, 5.07, 16.876], [0.576, 7.649, 15.231], [6.969, 7.242, 23.292], [1.406, 3.507, 22.51], [5.266, 7.264, 24.512], [10.486, 3.431, 24.098], [4.892, 3.208, 20.212], [7.929, 6.814, 19.353], [9.588, 1.439, 20.247], [0.701, 4.565, 16.438], [9.841, 8.895, 19.924], [8.265, 1.277, 21.752], [3.165, 6.502, 15.925], [9.562, 9.022, 23.914], [2.966, 5.645, 18.516], [3.986, 5.216, 20.302], [8.015, 9.539, 19.481], [4.447, 10.422, 16.763], [8.028, 8.0, 24.685], [8.315, 6.124, 22.148], [9.178, 5.051, 23.673], [5.695, 1.898, 22.685], [3.106, 2.275, 19.423], [2.718, 2.058, 23.037], [4.898, 5.338, 22.264], [4.643, 8.814, 15.471], [2.334, 4.964, 23.516], [2.983, 10.44, 24.278], [8.487, 8.955, 22.204], [6.39, 3.82, 22.531], [10.274, 8.025, 17.987], [3.201, 9.225, 22.011], [2.411, 6.388, 21.008], [10.261, 6.711, 24.158], [4.177, 8.878, 23.748], [2.577, 8.146, 15.174], [0.728, 0.613, 17.009], [4.635, 3.598, 24.593], [5.496, 10.459, 24.239], [8.023, 3.238, 23.577], [6.732, 5.824, 14.538], [5.877, 1.311, 17.656], [8.981, 5.406, 20.37], [4.605, 7.572, 19.876], [9.389, 1.743, 23.455], [10.479, 4.975, 22.04], [0.21, 0.294, 24.066], [5.548, 0.11, 20.544], [6.274, 3.31, 18.595], [6.832, 0.058, 22.613], [1.461, 6.78, 19.235], [6.168, 4.066, 16.592], [2.881, 7.292, 23.974], [1.691, 0.162, 22.545], [2.64, 0.792, 20.746], [1.298, 6.769, 22.767], [5.802, 8.712, 22.345], [0.266, 1.952, 21.927], [10.444, 7.139, 20.685], [0.84, 8.738, 22.881], [5.514, 5.285, 18.821], [6.149, 7.264, 18.665], [10.334, 3.696, 17.937], [3.352, 2.411, 14.486], [5.757, 6.743, 16.718], [7.684, 1.805, 19.272], [6.637, 0.205, 19.069], [10.191, 0.254, 18.67], [3.529, 0.39, 18.487], [3.894, 4.023, 15.11], [4.079, 3.258, 17.861], [2.731, 8.159, 13.206], [9.915, 9.971, 16.051], [8.382, 4.011, 17.67], [7.776, 4.826, 15.828], [1.896, 8.71, 19.369], [2.383, 9.866, 16.346], [1.72, 1.848, 15.35], [4.493, 1.19, 15.251], [1.733, 3.46, 13.455], [1.67, 0.734, 11.241], [9.621, 8.109, 16.221], [0.293, 3.33, 14.956], [5.791, 9.248, 17.978], [7.709, 8.443, 15.282], [6.122, 7.61, 14.906], [1.299, 2.387, 18.365], [2.519, 5.771, 12.249]]}, "structure_after_r2SCAN": {"cell_angstrom": [10.5, 10.5, 30.0], "elements": "O O O Si O O Si Si O O O O O O Si O O Si Si O O O Si O O Si Si Si Si O O O Si Si O O O O O O O O O Si O Si O O O O O O Si Si Si O Si O Si O Si O O Si O Si Si O O O O O O O Hf Hf O O O Hf O O O Hf O Hf Hf O O O O Hf O Hf O O Hf O Hf O Hf O O Hf O Hf O O O O O O Hf O O O O Hf Hf Hf O O O O O Hf O Hf O O O Hf Hf Hf O O Hf O Hf O O O O O Sn Ta Ta O O Ta O O O O O O O Ta O O O O O O Ta Sn O O Ta O O", "tags": "010101000100110001111001111100000010100001110011001100111000000011110011212111122111122221111111211112222122122221112211222111121211211221221121111111111111111111111111111", "positions_angstrom": [[1.491, 1.993, 8.937], [2.296, 3.754, 10.638], [9.067, 2.102, 5.431], [5.166, 8.915, 11.875], [9.126, 8.83, 7.589], [10.067, 2.051, 16.326], [10.117, 4.784, 8.313], [3.852, 3.66, 6.6], [1.049, 8.034, 7.655], [5.183, 8.374, 10.334], [8.272, 7.332, 5.588], [5.706, 0.946, 8.158], [7.348, 2.183, 9.816], [0.32, 10.105, 9.238], [5.2, 6.271, 7.214], [8.322, 10.027, 5.393], [3.523, 3.583, 8.16], [0.714, 0.999, 9.945], [1.768, 4.391, 12.026], [0.579, 7.544, 12.029], [8.894, 9.008, 11.878], [2.605, 4.09, 5.688], [10.39, 8.672, 8.591], [0.191, 4.702, 12.246], [8.751, 6.371, 11.644], [8.477, 2.245, 10.975], [7.792, 10.133, 11.53], [9.384, 4.921, 11.354], [1.323, 4.971, 6.062], [8.034, 4.657, 5.785], [4.728, 7.453, 6.209], [4.507, 6.543, 8.662], [7.152, 0.854, 8.909], [3.943, 8.838, 6.504], [2.696, 7.696, 10.402], [4.949, 4.838, 6.51], [10.014, 4.796, 9.877], [9.481, 3.463, 7.609], [6.614, 1.457, 5.712], [8.233, 0.871, 7.69], [0.058, 4.29, 5.323], [7.527, 10.134, 9.909], [3.798, 1.933, 12.543], [3.955, 7.902, 9.366], [1.112, 4.947, 7.69], [1.286, 8.006, 6.043], [9.944, 1.878, 10.407], [3.804, 1.664, 10.027], [4.82, 10.1, 6.078], [6.773, 6.34, 7.476], [8.364, 3.716, 11.6], [9.925, 7.716, 9.77], [9.26, 3.594, 5.992], [5.319, 1.043, 6.568], [2.82, 2.811, 9.396], [5.423, 7.721, 12.95], [3.327, 0.906, 11.39], [9.29, 6.03, 7.673], [9.034, 8.709, 5.964], [0.013, 8.662, 5.315], [8.076, 6.075, 6.592], [2.578, 8.879, 5.654], [1.52, 6.485, 5.565], [8.101, 0.973, 6.067], [6.395, 9.884, 12.247], [2.175, 7.328, 11.921], [9.648, 7.697, 11.346], [0.037, 5.163, 18.6], [3.565, 8.89, 8.084], [4.25, 2.17, 6.172], [3.918, 9.973, 11.787], [8.238, 1.09, 12.078], [6.83, 4.908, 23.758], [7.348, 3.839, 20.487], [4.118, 5.145, 23.857], [3.615, 9.186, 19.908], [9.89, 2.982, 19.588], [0.035, 9.82, 20.82], [8.945, 3.708, 14.474], [4.235, 1.242, 23.897], [8.142, -0.206, 23.899], [2.44, 3.421, 20.494], [8.749, 6.157, 16.2], [4.334, 4.939, 16.765], [0.687, 7.401, 15.374], [6.9, 6.836, 23.071], [1.336, 3.101, 22.288], [5.196, 6.858, 24.29], [10.416, 3.025, 23.877], [4.995, 2.892, 20.181], [7.972, 6.718, 19.384], [9.506, 1.002, 20.013], [0.781, 4.388, 16.251], [9.457, 8.367, 20.048], [8.187, 0.9, 21.579], [3.348, 6.351, 15.714], [9.492, 8.616, 23.692], [3.007, 5.47, 18.325], [3.975, 4.811, 20.076], [8.145, 9.689, 19.372], [4.588, 10.238, 16.547], [7.958, 7.594, 24.464], [8.245, 5.718, 21.926], [9.108, 4.645, 23.451], [5.625, 1.492, 22.464], [3.165, 1.942, 19.278], [2.649, 1.652, 22.815], [4.828, 4.932, 22.042], [4.738, 8.634, 15.328], [2.264, 4.558, 23.294], [2.913, 10.034, 24.056], [8.417, 8.549, 21.982], [6.32, 3.414, 22.309], [10.027, 7.934, 17.983], [3.123, 8.852, 21.793], [2.458, 6.051, 20.822], [10.191, 6.305, 23.937], [4.108, 8.472, 23.527], [2.624, 7.998, 15.129], [0.78, 0.423, 16.767], [4.565, 3.192, 24.372], [5.426, 10.053, 24.017], [7.953, 2.832, 23.356], [6.771, 5.621, 14.397], [5.958, 1.173, 17.413], [9.019, 4.989, 20.189], [4.711, 7.481, 19.593], [9.319, 1.337, 23.234], [10.396, 4.542, 21.797], [0.14, -0.112, 23.844], [5.604, -0.24, 20.421], [6.346, 3.142, 18.47], [6.762, -0.348, 22.391], [1.497, 6.538, 19.102], [6.205, 3.91, 16.466], [2.811, 6.886, 23.753], [1.622, -0.244, 22.324], [2.566, 0.464, 20.506], [1.228, 6.363, 22.545], [5.733, 8.306, 22.124], [0.201, 1.54, 21.704], [10.486, 6.738, 20.605], [0.77, 8.332, 22.66], [5.616, 5.132, 18.752], [6.248, 7.084, 18.492], [10.466, 3.412, 17.774], [3.385, 2.276, 14.354], [5.842, 6.544, 16.579], [7.656, 1.626, 19.101], [6.571, 0.061, 18.871], [10.36, 0.181, 18.422], [3.899, 0.123, 18.4], [3.912, 3.842, 15.081], [4.216, 3.189, 17.929], [2.733, 8.15, 13.173], [9.998, 9.767, 15.795], [8.449, 3.835, 17.51], [7.842, 4.624, 15.718], [2.096, 8.371, 18.958], [2.532, 9.751, 16.248], [1.718, 1.633, 15.057], [4.519, 1.039, 15.092], [1.822, 3.402, 13.334], [1.703, 0.721, 11.226], [9.624, 7.95, 16.165], [0.339, 3.19, 14.779], [6.142, 9.045, 17.7], [7.753, 8.237, 15.106], [6.178, 7.394, 14.744], [1.563, 2.215, 18.009], [2.562, 5.771, 12.19]]}, "run_times": ["melt and quench of 2 cells with the learned potential PET-MAD, 64 runs (171 atoms): 2,475 to 5,397 s each on 4 vCPUs (AMD EPYC, Intel Xeon).", "r²SCAN relaxation, 128 runs (171 atoms): 139 to 2,448 s each on 16 vCPUs (AMD EPYC, Intel Xeon).", "HSE06 single point, 4 runs (171 atoms): 484 to 1,053 s each on 16 vCPUs (AMD EPYC, Intel Xeon)."]}